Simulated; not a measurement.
{"subject": "Diffusion of one Co adatom on two layers of pseudomorphic Zn on Cu(111)", "series": ["Adatoms on two layers of pseudomorphic Zn on Cu(111), in which the adatom changes", "Co adatoms on Cu(111), with a pseudomorphic cap beneath them, in which the cap changes"], "substrate": "The cell has Cu₄₈Zn₃₂ and one adatom, in 10.07 × 10.07 Å at 60°, and is 23.7 Å high. It was cut from the fcc crystal (a = 3.561 Å in r²SCAN+rVV10), with close-packed rows along x, and its lowest 32 atoms are held. The added element's arrangement is a chosen model, begun on the sites that continue the metal's own stacking, and wasn't compared with others, such as mixed, clustered or misfitted ones. The clean slab was relaxed in each semilocal method, also from one random shake, which found nothing lower by over 0.02 eV. No other reconstruction was tried, whatever the real face does.", "method": {"r²SCAN+rVV10": "Plane-wave PAW in the DFT code, with a cutoff of 510 eV (the middle of a smooth one), 3 × 3 k-points centred on Γ, Gaussian smearing of 0.15 eV extrapolated to zero, and a dipole correction. Spin is collinear, with a free moment. Each site and saddle is converged to 0.03 eV/Å on DFT's own forces, and each saddle's DFT curvature along its path is negative or nearly zero, unless a doubt says otherwise. Forces had an SCF tolerance of 1e-6 eV an atom, which is looser than the default. Each energy had the default, and the program's search for lower electronic states.", "PBEsol": "Converged in the same way at its own lattice constant (+0.1%), with a cutoff of 420 eV. r²SCAN+rVV10's points didn't give its barriers, so it had a search of its own, from those paths.", "RPBE": "Converged in the same way at its own lattice constant (+3.2%), with a cutoff of 420 eV. r²SCAN+rVV10's points didn't give its barriers, so it had a search of its own, from those paths.", "search": "The learned potential PET-OMat-S v1.0.0, corrected to this case's 36 r²SCAN+rVV10 points, proposed the structures. From 6 unlike places it found 2 sites and traced 2 paths between sites, and 2 exchanges with one surface atom, of which DFT followed the lowest if it came within about 0.6 eV of the hops. Every energy here is DFT's, but which sites a saddle joins, and the stability of each point in other directions, rest on that corrected potential. An exchange that DFT didn't follow can still end far below the adatom's lowest site.", "left_out": "The energies have no zero-point or thermal part, and no spin–orbit coupling. The cell is neutral, and the surface has no defects but those named."}, "known_errors": ["No measurement on a strained, capped, alloyed or partly covered metal was compared. Against 87 measured barriers on flat faces, mostly of metals, r²SCAN+rVV10's median error is 26% (0.08 eV), more often too high than too low, which misses our mark of 20%. Between cases that share an adatom or a substrate and differ by over 0.1 eV, it has the right order in 169 of 186 pairs, with a mean error of 47% of the mean difference. The measurements have errors too, and those of different laboratories sometimes differ severalfold. On the 67 that all three have, the median errors are 25% in r²SCAN+rVV10, 26% in PBEsol and 19% in RPBE.", "Against 26 measured adsorption energies of metal atoms, nearly all on metals, r²SCAN+rVV10's median error is 26% (0.53 eV; always guessing the measured median gives 15%), and it binds too strongly in 21. That misses our mark of 10%.", "A harder search from other starts, begun on another potential, was made for 24 random cases of this sort. It changed none of 31 barriers by over 0.03 eV, and 2 more had a value in only one of the searches. Rearranged structures are only met by chance, and it met one over 0.1 eV below the usual search's lowest in 1 of those cases. In one its lowest site was 1.6 eV (20%) higher.", "In 15 random cases on flat metals, two more layers with a finer k-mesh and more vacuum changed barriers by a mean of 0.01 eV (2% of their mean size) and at most 0.03 eV, and adsorption energies by a mean of 0.04 eV (1% or less of their mean size) and at most 0.14 eV. In 1 case the larger cell gave no barrier. In one more the two cells' lowest sites were unlike structures, 2.8 eV apart.", "In 11 random cases on flat metals, a wider cell changed barriers by a mean of 0.01 eV (3% of their mean size) and at most 0.07 eV, and adsorption energies by a mean of 0.04 eV (1% of their mean size) and at most 0.11 eV. In one more the two cells' lowest sites were unlike structures, 1.1 eV apart."], "meanings": "An adsorption energy is from the clean slab and the free atom, and is negative where the atom binds. A barrier for hopping is the highest saddle on the lowest route that was found from the adatom's lowest site to a copy of it, less that site's energy. A structure counts as rearranged, and not as a site, if an atom of the slab has left its place, or if the adatom lies over 2 Å below where it would touch the slab from above (by covalent radii). In an exchange the adatom takes a surface atom's place, and that atom becomes the adatom. Its barrier also counts from the lowest site.", "energies_eV": {"barrier for hopping, in the easiest direction": {"r²SCAN+rVV10": 0.038, "PBEsol": 0.17, "RPBE": 0.149}, "barrier for exchange with a surface atom": {"RPBE": 0.71}, "adsorption energy": {"r²SCAN+rVV10": -2.474, "PBEsol": -2.97, "RPBE": -2.004}}, "agreement_between_methods": ["The barrier for hopping spans 0.132 eV among these 3 methods, or 111% of their mean size.", "The adsorption energy spans 0.966 eV among these 3 methods, or 39% of their mean size.", "They agree on the sign of each energy that more than one of them gives."], "rates_per_second": {"about": "At 25, 100, 250 and 400 °C, for crossing one copy of that saddle from the site that its barrier counts from, by transition-state theory with no tunnelling or recrossing. Every method takes r²SCAN+rVV10's prefactors, which treat the adatom alone, on a held slab, as a quantum harmonic oscillator. The prefactors haven't been checked against measurements, and an error of 0.1 eV in a barrier changes a rate 49-fold at 25 °C and 5.6-fold at 400 °C.", "hopping, in the easiest direction": {"prefactor": "2.2e12, 2.2e12, 2.2e12, 2.2e12 (from vibrations of 2.2, 2.2 and 6.9 THz at the site, and 2.4 and 6.2 THz across the saddle)", "note": "The barrier is under 3 kT from 25 °C in r²SCAN+rVV10, and from 400 °C in PBEsol and RPBE. The motion is then no longer by separate hops, and the rate is only a scale.", "r²SCAN+rVV10": "5.1e11, 6.8e11, 9.6e11, 1.2e12", "PBEsol": "3.0e9, 1.1e10, 5.1e10, 1.2e11", "RPBE": "6.8e9, 2.2e10, 8.1e10, 1.7e11", "fastest_over_slowest": "1.7e2, 61, 19, 9.7"}, "exchange with a surface atom": {"prefactor": "2.2e12, 2.2e12, 2.2e12, 2.2e12 (assumed to be that for hopping in the easiest direction, so these rates may be tenfold off or more)", "RPBE": "2.2e0, 5.7e2, 3.2e5, 1.1e7"}}, "routes_in_r²SCAN+rVV10": {"barrier for hopping, in the easiest direction": "Routes of this height span the whole plane. On the corrected potential one of them has 2 moves, of 1.3 and 1.3 Å, and advances by (-2.5, 0.0) Å."}, "sites_and_saddles_in_r²SCAN+rVV10": {"lowest site": {"nearest_neighbours_A": "1 Zn at 2.22", "height_over_the_clean_slab's_outermost_atom_A": 1.46, "most_displaced_atom_of_the_slab": "Zn, by 0.76 Å", "adatom's_Bader_charge_e": 0.12, "adatom's_Hirshfeld_moment_muB": 1.97, "cell's_moment_muB": 1.9, "change_in_the_work_function_eV": -0.48, "atoms_around_the_adatom_A": "Co 0.00 0.00 0.00; Zn 0.00 -0.01 -2.22; Zn 1.24 2.16 -1.19; Zn -1.24 2.16 -1.19; Zn 2.49 -0.01 -1.19; Zn -2.49 -0.01 -1.19; Zn 1.25 -2.16 -1.19; Zn -1.25 -2.16 -1.19"}, "saddle of the hop": {"energy_over_the_lowest_site_eV": 0.038, "place": "0.7 Å from the site atop an atom", "nearest_neighbours_A": "1 Zn at 2.27, 1 Zn at 2.49, 1 Zn at 2.50", "height_over_the_clean_slab's_outermost_atom_A": 1.52, "most_displaced_atom_of_the_slab": "Zn, by 0.61 Å", "adatom's_Bader_charge_e": 0.13, "adatom's_Hirshfeld_moment_muB": 1.99, "cell's_moment_muB": 1.94, "change_in_the_work_function_eV": -0.54, "adatom's_rough_share_of_the_motion_along_the_path": 0.55, "atoms_around_the_adatom_A": "Co 0.00 0.00 0.00; Zn 0.73 -0.41 -2.11; Zn -1.95 -0.33 -1.52; Zn -0.68 1.88 -1.50; Zn -0.65 -2.46 -1.25; Zn 1.82 1.82 -1.25; Zn 1.87 -2.52 -1.39; Zn 3.14 -0.34 -1.40; Zn -3.20 1.86 -1.52"}, "other site 1": {"energy_over_the_lowest_site_eV": 0.03, "place": "0.3 Å from a bridge", "nearest_neighbours_A": "2 Zn at 2.35, 1 Zn at 2.47, 1 Zn at 2.75", "height_over_the_clean_slab's_outermost_atom_A": 1.55, "most_displaced_atom_of_the_slab": "Zn, by 0.35 Å", "adatom's_Bader_charge_e": 0.13, "adatom's_Hirshfeld_moment_muB": 1.99, "cell's_moment_muB": 1.93, "change_in_the_work_function_eV": -0.58, "atoms_around_the_adatom_A": "Co 0.00 0.00 0.00; Zn -0.38 1.35 -1.89; Zn 0.99 -1.01 -1.88; Zn -1.64 -0.95 -1.58; Zn 2.12 1.22 -1.27; Zn -2.87 1.25 -1.46; Zn -0.35 -3.12 -1.46; Zn 0.91 3.45 -1.54; Zn 3.45 -0.94 -1.54; Zn -1.62 3.45 -1.54; Zn 2.18 -3.14 -1.54; Zn 0.92 0.53 -4.06"}}, "in_the_other_searches": {"PBEsol": {"lowest site": {"nearest_neighbours_A": "1 Zn at 2.17", "size_of_the_adatom's_moment_muB": 1.38}, "saddle of the easiest hop": {"place": "0.2 Å from a bridge", "nearest_neighbours_A": "2 Zn at 2.30, 1 Zn at 2.44, 1 Zn at 2.57", "size_of_the_adatom's_moment_muB": 1.68}}, "RPBE": {"lowest site": {"nearest_neighbours_A": "1 Zn at 2.25", "size_of_the_adatom's_moment_muB": 1.62}, "saddle of the easiest hop": {"place": "0.2 Å from a bridge", "nearest_neighbours_A": "2 Zn at 2.40, 1 Zn at 2.51, 1 Zn at 2.67", "size_of_the_adatom's_moment_muB": 1.85}}}, "clean_surface": {"work_function_eV": {"r²SCAN+rVV10": 4.46, "PBEsol": 4.41, "RPBE": 4.07}, "top_layer's_d_band_centre_from_the_Fermi_level_eV": {"r²SCAN+rVV10": {"Zn": -7.56}}}, "free_atom": {"moment_muB": {"r²SCAN+rVV10": 3.0, "PBEsol": 3.0, "RPBE": 3.0}}, "run_times": ["r²SCAN+rVV10 relaxation of a bulk metal in the DFT code (1 atoms): 8 s on 8 vCPUs (AMD EPYC).", "r²SCAN+rVV10 relaxation of a clean slab (80 atoms): 428 s on 16 vCPUs (AMD EPYC).", "search for sites and paths on the learned potential PET-OMat-S v1.0.0 (81 atoms): 1,165 s on 8 vCPUs (AMD EPYC).", "r²SCAN+rVV10 single points that steer the search in the DFT code, 16 runs (81 atoms): 14 to 55 s each on one H100.", "search for sites and paths on the learned potential PET-OMat-S v1.0.0, corrected to the DFT points so far, 10 runs (81 atoms): 110 to 280 s each on 8 vCPUs (AMD EPYC).", "r²SCAN+rVV10 points that settle a minimum, and its search for lower states, in the DFT code, 2 runs (81 atoms): 42 to 59 s each on one H100.", "r²SCAN+rVV10 points that settle a saddle, and its search for lower states, in the DFT code (81 atoms): 87 s on one H100.", "r²SCAN+rVV10 single point of a clean slab, with the search for lower states, in the DFT code (80 atoms): 32 s on one H100.", "r²SCAN+rVV10 states of a free atom in the DFT code (1 atoms): 152 s on 8 vCPUs (AMD EPYC).", "r²SCAN+rVV10 single points for the adatom's vibrations in the DFT code, 2 runs (81 atoms): 49 to 55 s each on one H100.", "PBEsol relaxation of a bulk metal in the DFT code (1 atoms): 7 s on 8 vCPUs (AMD EPYC).", "PBEsol relaxation of a clean slab, 2 runs (80 atoms): 19 to 198 s each on 16 vCPUs (AMD EPYC).", "PBEsol single point of a clean slab, with the search for lower states, in the DFT code (80 atoms): 263 s on 16 vCPUs (AMD EPYC).", "PBEsol states of a free atom in the DFT code (1 atoms): 26 s on 8 vCPUs (AMD EPYC).", "PBEsol points that settle a minimum, and its search for lower states, in the DFT code, 2 runs (81 atoms): 40 to 45 s each on one H100.", "PBEsol points that settle a saddle, and its search for lower states, in the DFT code (81 atoms): 70 s on one H100.", "PBEsol single points that steer the search in the DFT code, 4 runs (81 atoms): 11 to 23 s each on one H100.", "RPBE relaxation of a bulk metal in the DFT code (1 atoms): 6 s on 8 vCPUs (AMD EPYC).", "RPBE relaxation of a clean slab, 2 runs (80 atoms): 22 to 198 s each on 16 vCPUs (AMD EPYC).", "RPBE single point of a clean slab, with the search for lower states, in the DFT code (80 atoms): 338 s on 16 vCPUs (AMD EPYC).", "RPBE states of a free atom in the DFT code (1 atoms): 30 s on 8 vCPUs (AMD EPYC).", "RPBE points that settle a minimum, and its search for lower states, in the DFT code, 3 runs (81 atoms): 38 to 80 s each on one H100.", "RPBE points that settle a saddle, and its search for lower states, in the DFT code, 2 runs (81 atoms): 43 to 94 s each on one H100.", "RPBE single points that steer the search in the DFT code, 3 runs (81 atoms): 15 to 20 s each on one H100."]}